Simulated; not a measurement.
{"property": "capture of carriers at a defect's level", "host": "monoclinic HfO₂", "formula": "HfO2", "space_group": "P2_1/c", "defect": "Ba on a site of Hf next to W on a site of Hf", "symbol": "Ba_Hf–W_Hf", "level": "(+3/+2)", "series": ["Capture at the levels of Ba_Hf–W_Hf in monoclinic HfO₂", "Capture at the (+3/+2) level of Ba_Hf in monoclinic HfO₂, alone and with a neighbouring defect", "Capture at the (+3/+2) level of W_Hf in monoclinic HfO₂, alone and with a neighbouring defect"], "method": "Every value is calculated by DFT, and not measured, in our plane-wave PAW DFT code. Each is under its method's name: the screened hybrid HSE06; DD-r²SCAN, which is r²SCAN with a share of 1/ε∞ = 0.22 of unscreened exact exchange; the middle-range hybrid HISS; or plain r²SCAN, whose gap is too narrow. The cell has 144 sites, on r²SCAN's lattice, with one mean-value k-point and smooth cutoffs centred on 510 eV (HSE06 and HISS) and 540 eV (DD-r²SCAN and r²SCAN). Each charge's start came from a search of many sites, shapes and spins in r²SCAN and HSE06, on an earlier build. HSE06 relaxed those starts. To find two states that a downhill path joins, one charge's structure is then given the other charge and relaxed. Each method relaxed both states at those spins, and followed each along the line through the minima, with closed shells kept unpolarised. Lower electronic states were searched for at both minima's structures, and not at the other points. The points take a looser SCF tolerance than the default, which moved a test's energy by under 0.2 meV. Where the carrier leaves its orbital on the defect, the difference of the two curves is extended as a straight line. Levels have Kumagai and Oba's correction (Phys. Rev. B 89, 195205), and count from that method's own band edges. The ions beyond the cell are added, as a second vibration that a point charge displaces, to the relaxation energies, Huang–Rhys factors, light, barriers and cross-sections. Cross-sections follow Alkauskas, Yan and Van de Walle (Phys. Rev. B 90, 075202), on each method's anharmonic curves. All take HSE06's electron–phonon coupling with the bands within 26 meV of the edge, uncorrected for the cell's charge, and a point charge's Sommerfeld factor at HSE06's harmonic mean mass. That analysis is by our own code. There is no spin–orbit coupling, dispersion term, vibrational entropy or narrowing of the gap by vibrations.", "lab_check": {"result": "This kind missed most of the marks that were set before it was compared with measurements. Only its levels passed. The figures are HSE06's, mostly for Si, Ge and GaN, and no gate oxide or silicon nitride was checked.", "levels": "Passed in HSE06 and DD-r²SCAN, and missed in the other two. 55 of 57 were found, and missed by 0.13 eV on average (10% of the gap), and by up to 0.67. DD-r²SCAN's missed by 0.13, HISS's by 0.18 and r²SCAN's by 0.28. Differences within a host missed by 0.14 eV, which is 90% of their mean size, though those over 0.2 eV had the right sign in 93% of pairs. The only three in oxides (Ga₂O₃ and ZnO) were all about 0.4 eV too shallow (34 to 71% of their depth). HSE06's gaps of GaN and AlN are 8% too narrow, and the other hybrids' 5 to 16% too wide. Oxides' gaps may be further off.", "relaxation_energies": "Missed. 20 were too large by 0.17 eV on average (53% of the measured mean), as an offset and not a factor, and the other hybrids' were larger still. In GaN about 0.07 eV of that comes from how the measured ones are defined. Changes within a host were good to 28%, and those over 0.1 eV had the right sign in 96% of pairs. Ten phonon energies were 37% too low, largely as they leave out the ions beyond the cell.", "light": "Missed. All 16 energies were too low, by 0.45 eV on average (17%; DD-r²SCAN's missed by 12% and HISS's by 11%) and by up to 1.3 in ZnO, though changes over 0.2 eV within a host all had the right sign. Ten widths in GaN were within 11% on average, but their order was unreliable.", "cross_sections": "Missed badly. 30 of 44 got a value. The 16 that release under three times their relaxation energy were off by a median factor of 10, and by up to 10⁵. The other 14 were off by a median factor of about 6,000, and by up to 10¹⁰ or more, nearly all too low, as were all 7 at attractive centres.", "barriers": "Missed. The cross-sections' own had a value for only 11, which missed by 0.02 eV on average, or as much as their size. Of the 16 classical barriers on the curves, 8 were under 0.1 eV, and the rest were 0.12 to 2.3 eV. So a high barrier or a small cross-section here doesn't show that the real capture is slow."}, "known_error": "A random sample, of 69 levels of 25 defects, was repeated in HSE06 in a cell about twice as large, at one k-point. In gaps over 2 eV the levels moved by 0.3% of the gap on average, the relaxation energies by 1.5% of their mean and the barriers by 5% of theirs. In narrower gaps those were 1.3%, 7% and 27%, the last mostly in a few cases. Cross-sections typically moved under twofold, but at worst by over 10⁵ (in Ge). By the later, fuller set of those repeats, about one in nine distances between the minima, and one in seven Huang–Rhys factors, moved by 10% or more. Searching 26 crossings in all coordinates changed their barriers by about 20% of their mean, and lowered 5 by over 0.1 eV. In a small cell, VASP's HSE06 repeated 172 sums of the two relaxation energies to 0.3% of their mean in the wider gaps, and to 0.5% in the narrower. In one more it ended in another electronic state, and was 55% higher. A barrier that rests on an extended curve is rough. Searching 61 defects again, with three times the random moves, found a lower state at 7 of their 183 stable charges (4%).", "definitions": "Q is the mass-weighted distance along the straight line from the higher charge's minimum (x = 0) to the lower's (x = 1). A charge's relaxation energy is its energy at the other's structure above its own minimum. Its phonon energy is from the cell's curvature along Q about that minimum, and its Huang–Rhys factor counts the phonons in its relaxation. A barrier on the curves is the least classical energy at which the two states meet, with the carrier at its band's edge. Tunnelling or a crossing off the line can make a real activation energy far lower, and a repulsive centre's field adds to it. Marcus's is (released − λ)²/4λ, for the mean relaxation energy λ, where the two are within twofold. A capture is inverted if it releases more than the final charge's relaxation energy. Light's energies are vertical ones, between the level and that band's edge. They're given where they lie in the gap and both charges keep the carrier on the defect, and don't show that it glows. A width is at half height, for a Gaussian. It takes one vibration along the line for all those in the cell, and so is narrower than they would give wherever soft and stiff ones both take part. A cross-section is for direct capture by many phonons alone, into one final structure, and is the coefficient over √(3kT/m), with the density-of-states mass. It leaves out capture through excited or hydrogen-like states, other vibrations, Auger capture and light, so a real one can be far larger. The carrier is taken to be in its band, though many oxides trap holes by themselves. A host's atom between the sites, with an empty site beside it, has sometimes just swung aside by about 1 Å, with its bonds whole. A small v is a vacancy.", "notes_with_values_in_HSE06_unless_they_name_another_method": ["In this host HSE06 traps a hole with no defect, about 0.11 eV from its band's edge. So a defect binds one only by as much as its level is deeper than that.", "Some of these results are doubtful; see the notes after them."], "band_gap_eV": {"HSE06": 5.72, "DD-r²SCAN": 6.58, "HISS": 6.58, "r²SCAN": 4.59}, "level_above_valence_band_eV": {"HSE06": 0.35, "DD-r²SCAN": 0.81, "HISS": 0.81, "r²SCAN": -0.28}, "distance_between_the_minima_u½Å": {"HSE06": 3.61, "DD-r²SCAN": 3.71, "HISS": 3.77, "r²SCAN": 3.1}, "longest_move_of_an_atom_Å": {"HSE06": 0.22, "DD-r²SCAN": 0.22, "HISS": 0.21, "r²SCAN": 0.19}, "part_of_each_relaxation_energy_from_ions_beyond_the_cell_eV": 0.28, "states": [{"charge": 3, "net_spin_μB": 3, "structure_in_HSE06": "One Ba lies 0.36 Å from a 7-fold site of Hf, with 8 O at 2.43 to 3.22 Å. One W lies on a 7-fold site of Hf, with 7 O at 1.79 to 2.23 Å. Those two atoms are 4.03 Å apart.", "relaxation_is_a_rough_one_from_an_extended_curve_in": "HSE06, DD-r²SCAN, HISS and r²SCAN", "relaxation_energy_eV": {"HSE06": 1.08, "DD-r²SCAN": 1.24, "HISS": 1.4, "r²SCAN": 0.69}, "phonon_energy_meV": {"HSE06": 25, "DD-r²SCAN": 25, "HISS": 26, "r²SCAN": 20}, "Huang_Rhys_factor": {"HSE06": 36.0, "DD-r²SCAN": 42.0, "HISS": 47.0, "r²SCAN": 23.0}}, {"charge": 2, "net_spin_μB": 2, "structure_in_HSE06": "One Ba lies 0.33 Å from a 7-fold site of Hf, with 8 O at 2.38 to 3.34 Å. One W lies on a 7-fold site of Hf, with 7 O at 1.79 to 2.23 Å. Those two atoms are 4.00 Å apart.", "relaxation_energy_eV": {"HSE06": 1.41, "DD-r²SCAN": 1.51, "HISS": 1.57, "r²SCAN": 0.86}, "phonon_energy_meV": {"HSE06": 29, "DD-r²SCAN": 28, "HISS": 29, "r²SCAN": 26}, "Huang_Rhys_factor": {"HSE06": 43.0, "DD-r²SCAN": 47.0, "HISS": 48.0, "r²SCAN": 25.0}}], "electron_capture": {"reaction": "Ba_Hf–W_Hf(+3) + e⁻ → Ba_Hf–W_Hf(+2)", "centre": "attractive", "energy_released_eV": {"HSE06": 5.37, "DD-r²SCAN": 5.77, "HISS": 5.76, "r²SCAN": 4.86}, "barrier_rests_on_an_extended_curve_in": "HSE06, DD-r²SCAN and HISS", "barrier_on_the_curves_eV": {"HSE06": "over 2.5", "DD-r²SCAN": "over 2.5", "HISS": "over 2.5", "r²SCAN": "not found, as the level stops moving"}, "Marcus's_barrier_eV": {"HSE06": "over 2.5", "DD-r²SCAN": "over 2.5", "HISS": "over 2.5", "r²SCAN": "over 2.5"}, "emitted_light_eV": {"HSE06": 3.97, "DD-r²SCAN": 4.26, "HISS": 4.19, "r²SCAN": 4.01}, "its_width_at_0_K_eV": {"DD-r²SCAN": 0.55, "HISS": 0.57, "r²SCAN": 0.42}, "doubts_on_the_cross_section": "In HSE06 the capture releases over three times its relaxation energy, where one vibration gives far too little, and other routes usually take over. The coupling was taken at a minimum beyond the stretch over which the curves follow one orbital, so it may be another orbital's. An attractive centre often captures much faster through its hydrogen-like states.", "direct_multiphonon_cross_section_at_300_K_cm²": {"HSE06": "under 1e-24", "DD-r²SCAN": "under 1e-24", "HISS": "under 1e-24"}, "in_HSE06": {"coupling_eV_per_u½Å": 0.0086, "coupling_taken_at": "Ba_Hf–W_Hf(+3)", "Sommerfeld_factor_at_300_K": 31.0}}, "hole_capture": {"reaction": "Ba_Hf–W_Hf(+2) + h⁺ → Ba_Hf–W_Hf(+3)", "centre": "repulsive", "energy_released_eV": {"HSE06": 0.35, "DD-r²SCAN": 0.81, "HISS": 0.81, "r²SCAN": -0.28}, "barrier_rests_on_an_extended_curve_in": "DD-r²SCAN, HISS and r²SCAN", "barrier_on_the_curves_eV": {"DD-r²SCAN": 0.04, "HISS": 0.07}, "Marcus's_barrier_eV": {"HSE06": 0.16, "DD-r²SCAN": 0.06, "HISS": 0.08, "r²SCAN": 0.36}, "absorbed_light_that_frees_the_carrier_eV": {"HSE06": 1.75, "DD-r²SCAN": 2.32, "HISS": 2.38, "r²SCAN": 0.58}, "doubts_on_the_cross_section": "The coupling was taken at a minimum beyond the stretch over which the curves follow one orbital, so it may be another orbital's. A point charge overstates the repulsion of so heavy or weakly screened a carrier.", "direct_multiphonon_cross_section_at_300_K_cm²": {"HSE06": 1.2e-21, "DD-r²SCAN": 1e-19, "HISS": 3.8e-20, "r²SCAN": "under 1e-24"}, "its_range_among_the_hybrids_in_decades": 1.9, "in_HSE06": {"coupling_eV_per_u½Å": 0.039, "coupling_taken_at": "Ba_Hf–W_Hf(+3)", "Sommerfeld_factor_at_300_K": 6.9e-06, "coefficient_at_300_K_cm³_per_s": 7.8e-15, "cross_section_cm²": {"150 K": 1.4e-24, "450 K": 2.7e-20}, "its_activation_energy_near_300_K_eV": 0.22}}, "agreement_between_methods": {"the_level_lies": {"in the gap's lower half": "HSE06, DD-r²SCAN and HISS", "outside the gap": "r²SCAN"}, "the_lower_barrier_on_the_curves_is": {"the hole's": "HSE06, DD-r²SCAN and HISS"}, "the_electron's_capture_is": {"inverted": "HSE06, DD-r²SCAN, HISS and r²SCAN"}, "the_hole's_capture_is": {"not inverted": "HSE06, DD-r²SCAN, HISS and r²SCAN"}, "range_of_λ_among_the_hybrids_as_percent_of_its_mean": 18}, "atoms_in_HSE06": {"orbital_that_takes_the_carrier": "By Löwdin's projections at x = 0.5 and one k-point, which can make like atoms differ, it has 53% on O15 (mostly p) and 22% on O9 (mostly p), and 11% on the half of the atoms that is furthest from the defect.", "bonds_and_near_distances_that_change_most_Å_from_+3_to_+2": ["O9–O15 2.14 → 2.39", "O15–Hf4 2.146 → 1.997", "Hf1–O15 2.318 → 2.170", "O16–Hf2 2.166 → 2.292", "O13–Ba1 3.223 → 3.342", "O14–Ba1 3.417 → 3.534", "O9–Hf3 2.181 → 2.094"], "columns": "atom | place at x = 0, in Å from the defect's middle | move to x = 1, in Å | moments at x = 0 and 1, in μB | Bader charges likewise", "nearest_atoms": ["Ba1 | 1.35 -1.49 -0.16 | -0.02 0.05 -0.07 | 0.08 0.07 | 1.61 1.60", "W1 | -1.35 1.49 0.16 | 0.00 0.00 0.01 | 0.00 0.00 | 3.21 3.21", "O1 | 0.17 0.57 0.40 | 0.00 0.01 0.01 | 0.00 0.00 | -1.14 -1.15", "O2 | -0.27 2.89 -0.45 | -0.01 0.00 0.01 | 0.00 0.00 | -1.23 -1.23", "O3 | -1.97 0.14 -1.11 | 0.01 0.00 0.00 | 0.00 0.00 | -1.29 -1.30", "O4 | -2.84 2.46 1.06 | 0.00 0.00 0.01 | 0.00 0.00 | -1.31 -1.32", "O5 | -0.70 2.03 2.02 | 0.00 -0.01 0.01 | 0.00 0.00 | -1.29 -1.28", "O6 | -2.42 2.46 -1.44 | 0.00 -0.01 0.01 | 0.00 0.00 | -1.35 -1.35", "O7 | -2.36 -0.11 1.37 | 0.00 0.00 0.00 | 0.00 0.00 | -1.37 -1.37", "O8 | -0.86 -2.30 -0.71 | -0.01 -0.01 0.00 | 0.42 0.42 | -1.10 -1.10", "O9 | 2.62 -2.90 1.40 | -0.21 0.04 -0.06 | 0.27 0.01 | -1.22 -1.38", "O10 | 2.84 -2.95 -1.55 | 0.01 0.01 0.01 | 0.00 0.00 | -1.38 -1.38", "O11 | 2.67 -0.06 1.50 | 0.03 -0.02 -0.02 | 0.01 0.01 | -1.39 -1.39", "O12 | 0.79 -0.57 -2.56 | 0.01 -0.01 -0.05 | 0.51 0.53 | -1.03 -1.02", "O13 | -0.45 -3.06 2.00 | -0.05 -0.04 0.02 | 0.01 0.00 | -1.37 -1.37", "O14 | 0.51 -4.75 0.41 | -0.05 -0.05 0.01 | 0.01 0.00 | -1.37 -1.36", "Hf1 | 3.90 -3.89 0.06 | -0.03 0.06 0.11 | 0.00 0.00 | 2.77 2.78", "Hf2 | 3.33 -1.52 2.87 | 0.04 -0.13 -0.08 | 0.00 0.00 | 2.78 2.78", "Hf3 | 1.22 -4.24 2.40 | -0.01 0.02 -0.01 | 0.01 0.00 | 2.77 2.77", "O15 | 4.66 -3.00 2.07 | 0.02 -0.09 -0.02 | 0.62 0.00 | -0.94 -1.35", "O16 | 2.24 -0.07 4.04 | 0.01 -0.01 -0.02 | 0.00 0.00 | -1.40 -1.40", "O17 | 1.16 0.16 -4.63 | 0.02 0.03 -0.03 | 0.40 0.37 | -1.11 -1.13", "Hf4 | 6.34 -4.30 2.36 | -0.06 0.06 -0.01 | 0.02 0.00 | 2.77 2.77"]}, "curves_in_HSE06": {"columns": "x | Q in u½Å | the cell's energy in eV above its own minimum, of Ba_Hf–W_Hf(+3) | of Ba_Hf–W_Hf(+2). Brackets mark a point that the curve leaves out, as one charge's electrons are changing their state there or before it, and a dash one that wasn't obtained.", "points": ["-1.56 | -5.63 | 2.604 | –", "-1.16 | -4.19 | 1.409 | –", "-0.77 | -2.79 | 0.611 | –", "-0.39 | -1.42 | 0.152 | (1.421)", "0.00 | 0.00 | 0.000 | (1.122)", "0.25 | 0.90 | 0.058 | 0.677", "0.50 | 1.80 | 0.222 | 0.307", "0.75 | 2.71 | 0.464 | 0.078", "1.00 | 3.61 | (0.655) | 0.000", "1.34 | 4.82 | (0.832) | 0.145", "1.68 | 6.06 | (1.281) | 0.608", "2.02 | 7.30 | – | 1.410", "2.38 | 8.58 | – | 2.612"]}, "host_crystal": {"primitive_cell_Å": ["5.1136 0.0000 -0.0068", "0.0000 5.1816 0.0000", "-0.8647 0.0000 5.2237"], "supercell_matrix": [[-1, 2, -1], [1, 2, 1], [2, -1, -1]], "nearest_image_Å": 12.4, "means_over_directions_in_r²SCAN": {"optical_permittivity": 4.55, "static_permittivity": 17.6, "mean_longitudinal_optical_phonon_meV": 83}, "masses_of_one_band_and_valley_in_HSE06": {"electron": {"density_of_states": 1.6, "harmonic_mean": 1.3}, "hole": {"density_of_states": 3.1, "harmonic_mean": 2.7}}}, "notes_on_the_results": {"notes_with_values_in_HSE06_unless_they_name_another_method": ["The search for starts, in HSE06 or r²SCAN, met a state well under its own lowest Ba_Hf–W_Hf(+3), at this charge or another, in which the host had rearranged further or another defect had formed. That state wasn't taken as a start.", "In the search for starts Ba_Hf–W_Hf(+3) had another spin within 0.1 eV, so its spin is undecided.", "In r²SCAN the search's lowest Ba_Hf–W_Hf(+3) had a net spin of 1 μB, but that method's values here are at HSE06's spin.", "The search for starts, in HSE06 or r²SCAN, met a state well under its own lowest Ba_Hf–W_Hf(+2), at this charge or another, in which the host had rearranged further or another defect had formed. That state wasn't taken as a start.", "In the search for starts this pair at +3 and +2 lay above its separated parts at every Fermi level, so there it isn't bound, and would last only while they can't move.", "In HSE06 the carrier changes its orbital on the defect between the minima. The curves keep to one orbital, so barriers beyond that change are less sure.", "In r²SCAN the level lies outside the gap, so one of the two charges would give up its carrier to a band.", "In r²SCAN the level stops moving along the line before it reaches the conduction band. An excited state, which an extended curve may follow, or other motions could still take it there, so this doesn't show that electrons are captured slowly.", "With no defect, this host traps two holes in HSE06 as an O–O bond, and this level is little deeper than that, if at all. "]}, "run_times": ["HSE06 relaxation and search for lower electronic states in our DFT code, 3 runs (144 atoms): 40 to 50 s each on one H100.", "HSE06 in our DFT code: both charges' relaxations, the points of both curves, and the searches for lower electronic states (144 atoms): 293 s on one H100.", "HSE06 relaxation of the perfect supercell, and band edges in the primitive cell, in our DFT code (144 atoms): 19 s on one H200.", "HSE06 electron–phonon couplings with the band edges in our DFT code (144 atoms): 124 s on one H100.", "DD-r²SCAN in our DFT code: both charges' relaxations, the points of both curves, and the searches for lower electronic states (144 atoms): 396 s on one H100.", "DD-r²SCAN relaxation of the perfect supercell, and band edges in the primitive cell, in our DFT code (144 atoms): 17 s on one H200.", "HISS in our DFT code: both charges' relaxations, the points of both curves, and the searches for lower electronic states (144 atoms): 422 s on one H100.", "HISS relaxation of the perfect supercell, and band edges in the primitive cell, in our DFT code (144 atoms): 49 s on one H200.", "r²SCAN in our DFT code: both charges' relaxations, the points of both curves, and the searches for lower electronic states (144 atoms): 1,821 s on 32 vCPUs (AMD EPYC 9755).", "r²SCAN relaxation of the perfect supercell, and band edges in the primitive cell, in our DFT code (144 atoms): 20 s on 32 vCPUs (AMD EPYC)."]}